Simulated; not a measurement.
{"property": "core-level binding energies and their shifts (XPS)", "surface": "bare NiAl(110)", "species": "TiI4 (titanium tetraiodide), adsorbed whole. Its Ti is bonded to 1 Ni of the surface; 2 of its I are each bonded to 1 Ni of the surface; 2 of its I are each bonded to 1 Al of the surface.", "structure_from": "r²SCAN+rVV10 in our DFT code relaxed it, after a search with a learned potential. It's the lowest structure found in which the adsorbate stays whole, but the search also met a lower product of a reaction. In that functional it lies at -2.21 eV from the clean slab and the free adsorbate.", "series": ["Core levels after adsorption of compounds of Ti on bare NiAl(110), changing the ligands", "Core levels after adsorption of TiI4 on bare silicides and aluminides, changing the compound"], "slab": "The slab was cut from the bulk crystal, with 4 atomic layers. The lowest 2 are held at the bulk's places. Here its cell has 32 Ni, 32 Al, Ti and 4 I in all, on 0.92 nm², which makes 1.08 of the added species per nm².", "definition": "A binding energy is the energy that takes one electron out of that atom's core shell, with the other electrons relaxed and the nuclei held, as in the main line of an X-ray photoelectron spectrum (XPS). It counts from the Fermi level. For a shift from a gas, the clean face's work function is added. A shift is this line less the other, so that a positive one is a higher binding energy. Its initial-state part is the change in the depth of the shell's Kohn–Sham level without a hole, and its final-state part is the rest, which is negative where the hole is better screened. Satellites, multiplets and vibrations are left out.", "method": "Plane-wave PAW DFT in VASP 6.6.1, in r²SCAN, RPBE and PBEsol, all on that one structure, with a cutoff of 450 eV, real-space projectors, Gaussian smearing of 0.15 eV, a Γ-centred 3×3 mesh, and the Coulomb kernel cut off across the vacuum. The PAW files are Ni, Al_GW, Ti_sv and I. Each energy is the difference of two self-consistent total energies, with and without the hole (ΔSCF). The hole is spherical and has no spin, and the rest of the core is frozen. The runs have no spin. The electron goes to the Fermi level. Our own classical correction, for a charge and its mirror image with the calculated dipole, takes out the repulsion of the hole's periodic images. Charges are Bader's, from critic2, and count the hole's own. They're only a rough guide to a shift, since a hole makes its atom's basin swell, and the border between two atoms of one element moves easily. So a species' gain of Bader electrons overstates what the hole draws from the slab, most of all where its atom is bonded to the surface. A bond here is a distance within about 0.4 Å of the sum of two covalent radii.", "scale": "The calculation gives only differences, so each functional is made to match one measured line of each element, which no shift depends on: Ti 2p3/2 at 453.8 eV from the Fermi level in titanium (as given by the X-Ray Data Booklet); I 3d5/2 at 627.56 eV in HI gas (as given by Beach, 1985); Ni 2p3/2 at 852.8 eV from the Fermi level in NiAl (as given by Hsu et al., 1988); Al 2p3/2 at 72.7 eV from the Fermi level in aluminium (as given by Preobrajenski et al., 2021).", "known_errors": "Our lab check was on faces of metals, clean and with atoms or small molecules. r²SCAN missed 19 measured shifts of the substrate's own top atoms by 0.07 eV on average, or 20% of their mean size (RPBE by 0.06 eV and PBEsol by 0.06 eV), and by 0.1 at most, and had the right sign in 15 of the 15 of 0.2 eV or more. It missed 34 binding energies by 0.20 eV on average, or 0.05% (RPBE by 0.26 eV and PBEsol by 0.27 eV), and by 0.7 at most. In a change of those from one species or surface to another it missed by 0.29 eV, or 23% of the changes' mean size. That met our own marks. It had no case like this one, with such a species on this sort of substrate, so these values' errors may be larger. A transition metal's own line in a compound is less sure: r²SCAN missed 6 measured shifts of Ti, Cr, Fe and Co between gases by 0.45 eV on average, or 18% (HSE06 by 0.30 eV). The scale of Ti and Al is set in a metallic crystal, and carries over to other materials less well. On such scales r²SCAN's binding energies of gases were off from measurements by -0.1 to +0.1 eV for Sn, -1.2 to -0.3 eV for Ti, -1.1 to -0.3 eV for Cr, +0.3 to +0.4 eV for Fe and +0.2 to +0.9 eV for Co (at most 0.3%), and no other element was tested. A distance between such a line and another element's has that error too, and shifts between like compounds should be surer. On the molecules by which we chose the PAW files, r²SCAN's shifts differed on average from those of all-electron PySCF, whose whole core relaxes, by 0.09 eV for Ti (3%; 3 molecules; 0.10 eV in the final-state part alone), 0.05 eV for I (1%; 3 molecules; 0.32 eV in the final-state part alone), 0.08 eV for Ni (8%; 3 molecules; 0.23 eV in the final-state part alone) and 0.15 eV for Al (6%; 6 molecules; 0.09 eV in the final-state part alone). In tests on Al, Cu or Ru, a line moved by 0.02 eV on average and 0.07 at most with the holes twice as far apart, at the same coverage (6 holes, in PBEsol); by 0.01 eV on average and 0.02 at most with a finer k-mesh (6 holes, in PBEsol); by 0.04 eV on average and 0.14 at most with a cutoff of 600 eV and exact projectors (6 holes, in r²SCAN). At the top of a tall species the holes' distance moved one by 0.11 eV. No thicker slab of a metal was tested. No shift of a surface species from a free molecule was checked against measurements, and such a one also has the error of the face's vacuum level. The lines are for this coverage, and include the field of the species in the other cells. In three PBEsol tests outside metals, a quarter of the coverage moved a line by 0.14 to 0.37 eV, or 14 to 27% of the species' change to the vacuum level. A line also depends on its structure: bonds 0.02 Å shorter moved one molecule's Hf 4f by 0.22 eV.", "substrate": {"about": "Its own lines are of a hole in a supercell of 128 atoms of the bulk crystal, at the slab's calculated lattice. The scales' crystals have lattices of their own, so even a pure metal's line can differ a little from the one that sets its scale.", "binding_energy_eV": {"Ni 2p3/2": {"r²SCAN": 852.87, "RPBE": 852.87, "PBEsol": 852.87}, "Al 2p3/2": {"r²SCAN": 72.42, "RPBE": 72.48, "PBEsol": 72.46}}, "clean_face's_work_function_eV": {"r²SCAN": 4.83, "RPBE": 4.62, "PBEsol": 4.81}, "work_function_with_the_species_in_r²SCAN_eV": 4.5}, "lines": [{"line": "Ti 2p3/2", "atom": "Ti1", "which_is": "Ti in TiI4, bonded to 4 I, and to Ni of the surface", "atoms_like_it_with_itself": 1, "bond_lengths_ang": {"I": [2.73, 2.73, 2.81, 2.82], "surface Ni": [2.26]}, "height_over_the_clean_face's_outermost_heavy_atom_ang": 2.1, "doubt": "So cases with and without spin compare poorly.", "binding_energy_eV": {"RPBE": 454.61, "PBEsol": 454.6}, "shifts": [{"from": "free TiI4's Ti bonded to 4 I", "eV": {"RPBE": -3.55, "PBEsol": -3.4}, "initial-state_part_in_r²SCAN_eV": -0.64, "final-state_part_in_r²SCAN_eV": -2.99}], "in_r²SCAN": {"bader_charge_without_and_with_the_hole_e": [1.48, 1.09], "species'_gain_of_bader_electrons_with_the_hole": 1.26, "correction_for_the_hole's_images_already_included_eV": 0.0}}, {"line": "I 3d5/2", "atom": "I2", "which_is": "I in TiI4, bonded to Ti, and to Ni of the surface", "atoms_like_it_with_itself": 2, "bond_lengths_ang": {"Ti": [2.81], "surface Ni": [2.74]}, "height_over_the_clean_face's_outermost_heavy_atom_ang": 2.5, "binding_energy_eV": {"r²SCAN": 619.66, "RPBE": 619.7, "PBEsol": 619.71}, "shifts": [{"from": "free TiI4's I bonded to Ti", "eV": {"r²SCAN": -1.67, "RPBE": -1.76, "PBEsol": -1.66}, "initial-state_part_in_r²SCAN_eV": 0.61, "final-state_part_in_r²SCAN_eV": -2.28}], "in_r²SCAN": {"bader_charge_without_and_with_the_hole_e": [-0.49, -0.06], "species'_gain_of_bader_electrons_with_the_hole": 0.69, "correction_for_the_hole's_images_already_included_eV": -0.01}}, {"line": "I 3d5/2", "atom": "I3", "which_is": "I in TiI4, bonded to Ti, and to Al of the surface", "atoms_like_it_with_itself": 2, "bond_lengths_ang": {"Ti": [2.73], "surface Al": [2.95]}, "height_over_the_clean_face's_outermost_heavy_atom_ang": 3.0, "binding_energy_eV": {"r²SCAN": 619.42, "RPBE": 619.47, "PBEsol": 619.47}, "shifts": [{"from": "free TiI4's I bonded to Ti", "eV": {"r²SCAN": -1.9, "RPBE": -1.99, "PBEsol": -1.89}, "initial-state_part_in_r²SCAN_eV": 0.19, "final-state_part_in_r²SCAN_eV": -2.09}], "in_r²SCAN": {"bader_charge_without_and_with_the_hole_e": [-0.56, -0.04], "species'_gain_of_bader_electrons_with_the_hole": 0.69, "correction_for_the_hole's_images_already_included_eV": -0.01}}, {"line": "Ni 2p3/2", "atom": "Ni4", "which_is": "surface Ni bonded to 6 Al and 4 Ni, and to I of the species", "atoms_like_it_with_itself": 2, "bond_lengths_ang": {"Al": [2.46, 2.47, 2.5, 2.52, 2.52, 2.53], "Ni": [2.83, 2.84, 2.88, 2.89], "species I": [2.74]}, "height_over_the_clean_face's_outermost_heavy_atom_ang": -0.1, "binding_energy_eV": {"r²SCAN": 852.54, "RPBE": 852.53, "PBEsol": 852.53}, "shifts": [{"from": "the substrate's own line", "eV": {"r²SCAN": -0.34, "RPBE": -0.34, "PBEsol": -0.34}, "initial-state_part_in_r²SCAN_eV": -0.26, "final-state_part_in_r²SCAN_eV": -0.08}], "in_r²SCAN": {"bader_charge_without_and_with_the_hole_e": [-1.35, -0.56], "correction_for_the_hole's_images_already_included_eV": 0.0}}, {"line": "Al 2p3/2", "atom": "Al5", "which_is": "surface Al bonded to 6 Ni and 4 Al, and to I of the species", "atoms_like_it_with_itself": 2, "bond_lengths_ang": {"Ni": [2.47, 2.47, 2.51, 2.52, 2.58, 2.58], "Al": [2.83, 2.88, 2.96, 2.98], "species I": [2.95]}, "height_over_the_clean_face's_outermost_heavy_atom_ang": 0.1, "binding_energy_eV": {"r²SCAN": 72.7, "RPBE": 72.75, "PBEsol": 72.75}, "shifts": [{"from": "the substrate's own line", "eV": {"r²SCAN": 0.27, "RPBE": 0.27, "PBEsol": 0.29}, "initial-state_part_in_r²SCAN_eV": 0.47, "final-state_part_in_r²SCAN_eV": -0.2}], "in_r²SCAN": {"bader_charge_without_and_with_the_hole_e": [1.63, 0.03], "correction_for_the_hole's_images_already_included_eV": 0.0}}, {"line": "Ni 2p3/2", "atom": "Ni6", "which_is": "surface Ni bonded to 6 Al and 4 Ni, and to Ti of the species", "atoms_like_it_with_itself": 1, "bond_lengths_ang": {"Al": [2.43, 2.43, 2.5, 2.51, 2.51, 2.51], "Ni": [2.81, 2.81, 2.83, 2.83], "species Ti": [2.26]}, "height_over_the_clean_face's_outermost_heavy_atom_ang": -0.1, "binding_energy_eV": {"r²SCAN": 853.41, "RPBE": 853.34, "PBEsol": 853.32}, "shifts": [{"from": "the substrate's own line", "eV": {"r²SCAN": 0.54, "RPBE": 0.46, "PBEsol": 0.45}, "initial-state_part_in_r²SCAN_eV": 0.67, "final-state_part_in_r²SCAN_eV": -0.13}], "in_r²SCAN": {"bader_charge_without_and_with_the_hole_e": [-2.08, -1.36], "correction_for_the_hole's_images_already_included_eV": 0.0}}], "agreement_of_the_functionals": {"shifts_whose_sign_they_agree_on": 6, "shifts_whose_sign_they_disagree_on": 0, "their_mean_span": "0.09 eV, or 7% of the shifts' mean size"}, "clean_face's_top_atoms'_binding_energies_in_r²SCAN_eV": ["Al bonded to 6 Ni and 4 Al, 0.0 Å deep: 72.25", "Ni bonded to 6 Al and 4 Ni, 0.2 Å deep: 852.50", "Al bonded to 8 Ni and 6 Al, 2.1 Å deep: 72.27", "Ni bonded to 8 Al and 6 Ni, 2.1 Å deep: 852.83"], "structure": {"about": "In Å, with z along the outward normal. The atoms with lines are numbered, and the rest of the species and the slab's nearest atoms follow.", "cell_ang": [[11.43, 0.0, 0.0], [-5.715, 8.082, 0.0], [0.0, 0.0, 20.0]], "atoms": ["Ti1 0.00 0.00 0.00", "I2 2.62 -0.95 0.40", "I3 0.96 2.41 0.83", "Ni4 -2.82 0.03 -2.18", "Al5 1.43 2.05 -2.06", "Ni6 0.01 0.00 -2.26", "I -2.62 0.95 0.40", "I -0.97 -2.41 0.83", "Al -1.44 0.00 -4.21", "Al 1.46 -0.01 -4.21", "Al -4.25 0.00 -4.19", "Ni 0.02 4.05 -2.35", "Ni 2.87 4.04 -2.34", "Al -1.41 -2.06 -2.06", "Al -1.39 2.08 -2.17", "Al 1.42 -2.08 -2.18", "Ni 2.84 -0.04 -2.18", "Al -4.32 2.05 -2.18", "Al -4.29 -2.02 -2.14", "Ni 0.04 2.00 -4.23", "Ni 2.85 2.01 -4.21", "Ni -0.02 -2.01 -4.23", "Ni -2.84 2.01 -4.21", "Ni -2.83 -2.02 -4.21", "Al 4.31 2.02 -2.14", "Ni -5.70 0.00 -2.34", "Al 1.44 4.04 -4.24", "Al -1.37 6.03 -2.18"]}, "run_times": ["the ground state of a slab in VASP, in PBEsol and then RPBE and then r²SCAN (69 atoms): 1,485 s on 16 vCPUs (AMD EPYC).", "a core hole of a slab in VASP, in PBEsol and then RPBE and then r²SCAN, 6 runs (69 atoms): 1,193 to 2,004 s each on 16 vCPUs (AMD EPYC, Intel Xeon)."]}